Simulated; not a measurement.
{"formula": "Co2Ni3Cu", "space_group": "P4/mmm", "property": "magnetic moments under pressure", "method": {"name": "r²SCAN, from cells of slightly less and more volume with the shape and atoms relaxed, at 0 K", "program": "dft", "known_error": "In our tests of r²SCAN on three strongly magnetic metals, the net moment's fall with pressure was within 12% of the measured one in two of them, but three times too small in YFe₂, and in 29 crystals whose d ln m/d ln V was 1 or more, another meta-GGA found no magnetic order in half, and typically differed by a factor of two in the rest."}, "notes": ["The remaining notes are on the crystal's structure and ground state.", "r²SCAN puts the magnetic metals Cr, Fe and Co too low in energy beside many of their compounds, so one that has been made can seem unstable, most of all where that element is among its competing phases.", "r²SCAN can give a metal moments that are too large, or that the real one lacks, and can choose the wrong order."], "structure": {"cell": {"a": 2.462, "c": 10.606}, "sites": [["Co", "2g", 0, 0, 0.1678], ["Ni", "1c", 0.5, 0.5, 0], ["Ni", "2h", 0.5, 0.5, 0.3295], ["Cu", "1b", 0, 0, 0.5]], "relaxed_in": "r²SCAN", "starting_structure": "a calculated one from the Alexandria database"}, "values": {"log_moment_slope_with_log_volume": 0.52, "hydrostatic_bulk_modulus_GPa": 211}, "ground_state": {"method": "r²SCAN", "program": "dft", "energy_above_hull_meV_per_atom": 30, "magnetic_order": "ferromagnetic"}, "notes_on_the_results": {"notes": ["With 2% less and more volume (steps of 0.02 in ln V), and the shape and atoms relaxed, in the same magnetic order, the pressure changes by +4.44 and −4.01 GPa, which is a bulk modulus of 211 GPa. Each 1% of volume changes a by 0.34% and c by 0.33%.", "The integral of the spin density's size, which is 1.14 μB per atom, changes by −1.01% when squeezed and by +1.05% when stretched, so d ln m/d ln V is 0.52. The net moment changes by −0.044 and +0.048 μB per formula unit."]}, "run_times": {"this_property": ["r²SCAN relaxation in a fixed cell, 5 runs (6 atoms, 1,350 k-points, spin-polarised): from 7 s (3 steps) to 24 s (1 step) on 16 vCPUs, summing to 74 s."]}}